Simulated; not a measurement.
{"formula": "Au2InGa2", "space_group": "P6_3/mmc", "property": "phonon spectrum", "method": {"name": "harmonic phonons by finite displacements in r²SCAN", "program": "The DFT code for the forces and phonopy 4.13 for the interpolation, with our own scripts for the force constants and sums", "known_error": "In our tests on crystals that r²SCAN makes metals without moments, the entropy at 298 K was typically 2% from the measured one and at worst 13% too low (13 crystals), the highest optical frequency at Γ, without any longitudinal shift, typically 4% and at worst 14% (14), and the zone's boundary wasn't tested."}, "notes": ["The force constants are from frozen waves at 8 distinct wavevectors, on a superlattice that is at least 14 Å across. The softest waves were calculated again with more k-points.", "The electrons are smeared by 0.15 eV, which weakens any anomaly that comes from the Fermi surface.", "The sums over the modes are given whether or not the crystal survives to each temperature, and leave out anharmonicity, thermal expansion and the electrons' part.", "The k-points can move a metal's low modes far: in our tests a denser mesh raised one by half in one metal, and made a large imaginary one real in another.", "An instability that the Fermi surface causes between the calculated wavevectors could be missed, as could a weak one to a uniform strain.", "The Debye temperature is that of a Debye spectrum with the same mean frequency, and can lie far from the usual one, which rests on the sound waves.", "The dispersion's lines are in the reciprocal axes of the conventional cell, and run from Γ up to the wave that doubles the primitive cell. A point with * is interpolated, which is least sure for the lowest branches, and can make a real mode imaginary.", "The values leave out spin–orbit coupling."], "structure": {"cell": {"a": 4.224, "c": 13.046}, "sites": [["Au", "4f", "1/3", "2/3", 0.138], ["In", "2b", 0, 0, 0.25], ["Ga", "4f", "1/3", "2/3", 0.5626]], "relaxed_in": "r²SCAN", "starting_structure": "a calculated one from the Materials Project"}, "values": {"has_imaginary_modes": false, "highest_frequency_cm-1": 183, "optical_frequencies_at_gamma_cm-1": [34, 34, 50, 50, 56, 56, 75, 85, 104, 105, 108, 117, 117, 122, 122, 139, 139, 143, 143, 155, 157, 157, 160, 160, 160, 160, 166], "frequencies_at_zone_boundary_cm-1": {"A": [22, 22, 22, 22, 46, 46, 54, 54, 54, 54, 102, 102, 107, 107, 119, 119, 119, 119, 141, 141, 141, 141, 157, 157, 159, 159, 159, 159, 165, 165], "M": [37, 43, 52, 56, 56, 65, 67, 68, 70, 78, 88, 100, 101, 110, 117, 118, 120, 122, 136, 138, 140, 142, 145, 149, 161, 166, 176, 178, 182, 183], "L": [42, 42, 48, 48, 63, 63, 65, 65, 75, 75, 91, 91, 112, 112, 114, 114, 120, 120, 138, 138, 143, 143, 144, 144, 164, 164, 179, 179, 182, 182]}, "dispersion_cm-1": {"(ζ, 0, 0)": {"ζ = 0": [0, 0, 0, 34, 34, 50, 50, 56, 56, 75, 85, 104, 105, 108, 117, 117, 122, 122, 139, 139, 143, 143, 155, 157, 157, 160, 160, 160, 160, 166], "ζ = 1/4*": [23, 34, 44, 46, 48, 52, 58, 60, 63, 84, 88, 95, 105, 109, 112, 119, 121, 124, 127, 138, 142, 146, 148, 150, 160, 164, 168, 170, 174, 177], "ζ = 1/2": [37, 43, 52, 56, 56, 65, 67, 68, 70, 78, 88, 100, 101, 110, 117, 118, 120, 122, 136, 138, 140, 142, 145, 149, 161, 166, 176, 178, 182, 183]}, "(ζ, ζ, 0)": {"ζ = 0": [0, 0, 0, 34, 34, 50, 50, 56, 56, 75, 85, 104, 105, 108, 117, 117, 122, 122, 139, 139, 143, 143, 155, 157, 157, 160, 160, 160, 160, 166], "ζ = 1/3": [45, 51, 56, 56, 60, 60, 68, 76, 77, 77, 85, 85, 96, 103, 112, 112, 127, 127, 142, 144, 144, 145, 145, 148, 166, 171, 179, 179, 183, 183], "ζ = 1/2": [37, 43, 52, 56, 56, 65, 67, 68, 70, 78, 88, 100, 101, 110, 117, 118, 120, 122, 136, 138, 140, 142, 145, 149, 161, 166, 176, 178, 182, 183]}, "(0, 0, ζ)": {"ζ = 0": [0, 0, 0, 34, 34, 50, 50, 56, 56, 75, 85, 104, 105, 108, 117, 117, 122, 122, 139, 139, 143, 143, 155, 157, 157, 160, 160, 160, 160, 166], "ζ = 1/4*": [11, 11, 24, 30, 30, 52, 52, 56, 56, 64, 94, 104, 106, 107, 118, 118, 121, 121, 139, 139, 142, 142, 155, 158, 158, 159, 159, 159, 162, 166], "ζ = 1/2": [22, 22, 22, 22, 46, 46, 54, 54, 54, 54, 102, 102, 107, 107, 119, 119, 119, 119, 141, 141, 141, 141, 157, 157, 159, 159, 159, 159, 165, 165]}}, "density_of_states": {"bin_width_cm-1": 10, "percent_of_modes": [0, 0, 1, 3, 6, 10, 6, 4, 7, 2, 6, 8, 6, 6, 13, 2, 8, 8, 3]}, "mean_frequency_cm-1": 110, "mean_frequency_by_element_cm-1": {"Au": 87, "In": 106, "Ga": 136}, "debye_temperature_of_the_mean_frequency_K": 211, "widest_gap_cm-1": 0, "zero_point_energy_meV_per_atom": 20.5, "vibrational_free_energy_meV_per_atom": {"50 K": 19, "100 K": 12, "200 K": -16, "298 K": -56, "600 K": -223, "1000 K": -504}, "vibrational_entropy_J_per_K_mol_atoms": {"50 K": 7.6, "100 K": 19.0, "200 K": 34.2, "298 K": 43.8, "600 K": 61.0, "1000 K": 73.7}, "isochoric_heat_capacity_J_per_K_mol_atoms": {"50 K": 12.2, "100 K": 19.9, "200 K": 23.5, "298 K": 24.3, "600 K": 24.8, "1000 K": 24.9}, "isochoric_specific_heat_at_298_K_J_per_g_K": 0.187, "mean_on_site_force_constant_N_per_m": {"Au": 109, "In": 84, "Ga": 82}, "rms_displacement_along_one_axis_at_298_K_Å": {"Au": 0.104, "In": 0.109, "Ga": 0.108}, "rms_displacement_along_one_axis_at_0_K_Å": {"Au": 0.036, "In": 0.041, "Ga": 0.046}, "rms_displacement_by_axis_at_298_K_Å": {"Au": {"c": 0.091, "perpendicular to c": 0.111}, "In": {"c": 0.117, "perpendicular to c": 0.106}, "Ga": {"c": 0.101, "perpendicular to c": 0.111}}}, "ground_state": {"method": "r²SCAN", "program": "dft", "energy_above_hull_meV_per_atom": 0, "magnetic_order": "none"}, "notes_on_the_results": {"notes": ["The zone's boundary is listed only where a wave doubles the cell. The softest mode there has 63% of its kinetic energy on Au, 19% on Ga and 19% on In, and moves the atoms mostly perpendicular to c.", "The spectrum has no gap wider than 6 cm⁻¹."]}, "run_times": {"this_property": ["r²SCAN single point (10 atoms, 576 k-points): 19 s on 4 vCPUs (AMD EPYC).", "r²SCAN single point, 37 runs: from 16 s (10 atoms, 1,800 k-points) to 18 min (60 atoms, 96 k-points) on 16 vCPUs, summing to 2.2 h.", "phonopy, phonon spectrum and thermal properties from given force constants (10 atoms): 2 s on 4 vCPUs (AMD EPYC).", "phonopy, phonon density of states from given force constants (10 atoms): 2 s on 4 vCPUs (AMD EPYC).", "phonopy, phonon dispersion from given force constants (10 atoms): 2 s on 4 vCPUs (AMD EPYC).", "Together these used 36 vCPU-hours."]}}